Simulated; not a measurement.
{"formula": "Bi6Cr2O15", "space_group": "Ccc2", "property": "surface energy and band edges", "of": {"face": "(1 1 0)", "termination": "O, with Cr at 1.53 Å, O at 1.61 Å, O at 2.01 Å, O at 2.55 Å, Bi at 3.07 Å, O at 3.54 Å and Bi at 3.96 Å beneath it as cut"}, "method": {"name": "r²SCAN on a slab, with HSE06 for the band edges that are marked so", "program": "dft", "known_error": "In our tests on ten faces, ionisation energies were on average 0.4 eV off in HSE06 and 0.8 in r²SCAN, and up to 1.1 and 1.7 too low (MgO), and seven faces' affinities 0.3 and 0.4 eV off on average, and up to 0.9 and 1.2; the surface energy is untested."}, "notes": ["The band edges are the crystal's own, and leave out the face's states in the gap.", "The cut isn't flat, but goes round some atoms.", "The cut breaks 2.9 Bi–O (2.42 Å) bonds per nm², besides 2.9 Bi–O (2.91 Å) contacts, for the two new faces together.", "The slab is bare and stoichiometric. A learned potential (PET-OMat) chose its cut and starting positions, from which r²SCAN relaxed it, with its middle held. A reconstruction may have been missed."], "caution": "Some of these results are doubtful; see the notes after them.", "values": {"surface_energy_J_per_m2": 0.31, "ionisation_energy_eV": 8.1, "electron_affinity_eV": 5.57, "ionisation_energy_hse06_eV": 8.62, "electron_affinity_hse06_eV": 5.19, "gap_at_face_eV": 2.19, "filled_surface_states_above_valence_top_eV": 0.35, "tensile_surface_stress_averaged_over_directions_N_per_m": 0.1, "outer_atoms_move_out_from_slab_middle_A": {"O": -0.31}}, "structure": {"cell": {"a": 12.466, "b": 19.912, "c": 5.921}, "sites": [["Bi", "8d", 0.0993, 0.2015, -0.0005], ["Bi", "8d", 0.1081, 0.0642, 0.3989], ["Bi", "8d", 0.1817, 0.4326, 1], ["Cr", "8d", 0.131, 0.3378, 0.5285], ["O", "4a", 0, 0, 0.2231], ["O", "8d", 0.0104, 0.1568, 0.2768], ["O", "8d", 0.0493, 0.275, 0.5871], ["O", "8d", 0.0679, 0.4088, 0.5349], ["O", "8d", 0.1555, 0.097, 0.0517], ["O", "8d", 0.1867, 0.3279, 0.2794], ["O", "8d", 0.2245, 0.3408, 0.7301], ["O", "8d", 0.2478, 0.4982, 0.2642]], "relaxed_in": "r²SCAN", "starting_structure": "a calculated one from the Materials Project", "slab": {"atoms": 92, "thickness_A": 21.1, "surface_cell": {"a": 5.92, "b": 11.75, "gamma": 90.0}}}, "ground_state": {"method": "r²SCAN", "program": "dft", "energy_above_hull_meV_per_atom": 0, "magnetic_order": "none"}, "notes_on_the_results": {"notes": ["The surface energy isn't converged with thickness: a thinner slab gives 0.37 J/m².", "The values leave out spin–orbit coupling, which takes the crystal's gap from 2.53 to 2.57 eV, and can move both band edges.", "The remaining notes are on the crystal's structure and ground state.", "Without spin–orbit coupling, a wide gap in r²SCAN of an oxide of Bi is typically within about 10% of the measured edge of absorption."]}, "run_times": {"this_property": ["The learned potential PET-OMat, first guess at the structure, which DFT may not use (46 atoms): 10 s on 4 vCPUs (AMD EPYC).", "The learned potential PET-OMat, screening and relaxations of candidate slabs, 4 runs: from 5.4 min (at most 128 atoms, 1 face) to 18 min (at most 200 atoms, 9 faces) on 16 vCPUs, summing to 42 min.", "r²SCAN relaxation in a fixed cell, 8 runs (cell with vacuum): from 50 s (46 atoms, 6 k-points, 9 steps) to 5.4 min (138 atoms, 3 k-points, 12 steps) on 16 vCPUs, summing to 18 min.", "r²SCAN single point, 15 runs: from 17 s (92 atoms, 3 k-points, cell with vacuum) to 3.5 min (138 atoms, 8 k-points, cell with vacuum) on 16 vCPUs (Intel Xeon), summing to 19 min.", "r²SCAN single point with band energies, 4 runs (8 k-points, cell with vacuum): from 3.0 min (92 atoms, bands at 18 k-points) to 7.2 min (138 atoms, bands at 14 k-points) on 16 vCPUs (Intel Xeon), summing to 21 min.", "r²SCAN single point with band energies, 2 runs (46 atoms, bands at 1 k-point): 44 s (12 k-points) and 52 s (16 k-points) on 4 vCPUs (Intel Xeon).", "HSE06 single point with band energies (46 atoms, 16 k-points, bands at 2 k-points): 84 s on 32 vCPUs (AMD EPYC).", "HSE06 single point, 4 runs (cell with vacuum): from 3.1 min to 7.0 min (both of those: 92 atoms, 3 k-points) on 16 vCPUs (Intel Xeon), summing to 20 min.", "Together these used 33 vCPU-hours.", "These runs were for 4 cuts of its faces together."]}}